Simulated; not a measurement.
{"property": "migration barrier, by several methods", "host": "AlN", "host_structure": "wurtzite", "defect": "interstitial Cl", "charge": -1, "unpaired_electrons": 0, "definition": "The highest point of the lowest path that was found on which the guest can travel without end in at least one direction, counted from the defect's lowest form (a form is a relaxed local minimum), at a fixed charge and spin. As for diffusion in equilibrium, the path needn't pass through that form, though a guest that starts there has to get out of it first. The guest may take a host atom's site while that atom stays beside it (within 3.3 Å for the lowest form, unless the path has a lower one, and about 4.7 Å on the way, or 0.3 Å more in the larger cell). It leaves out the energy to form the defect, and any trapping at others. That path is r²SCAN's, for travel within the (0 0 1) plane. A rough first look in r²SCAN tried the charges +1 and −1. This one was taken as the lowest of those over part of the gap. It needn't be the stable one at a given Fermi level.", "in_every_method": "The structures are r²SCAN's, in fixed supercells on the host's r²SCAN lattice, and the other methods' values are at those. A method shares the doubts of those that it builds on. There is no zero-point, thermal or spin–orbit term, and the two functionals have no added dispersion term. The values are for supercells with no spin polarisation, and a state with opposite moments on two parts of the defect can be lower. A charged cell has a uniform background, and no correction, which would nearly cancel in a barrier.", "check_against_measurements": "Only the two functionals were set against measurements of anything like this defect. The search can miss a lower form or path, which no later method would mend, and a measured barrier can include trapping or be along a harder direction.", "methods": [{"method": "r²SCAN", "program": "dft", "how": "Plane-wave PAW DFT, on the host's r²SCAN lattice, with the supercell fixed and all atoms free. Forms were relaxed from many starts and joined by climbing-image elastic bands, in r²SCAN at 420 eV, in 96 sites with one mean-value k-point. The search then went on from its low forms and hops in 300 sites with the Γ point. In all it took 99 relaxations and 87 bands in r²SCAN. r²SCAN's barrier is from single points on the deciding structures, at 520 eV with one mean-value k-point. Those runs were made earlier, and aren't among the times below.", "known_error": "It missed 10 loosely measured barriers of interstitials, most in nitrides, by 0.43 eV on average (at worst 1.15 too low).", "doubts": ["Some of these results are doubtful; see the notes after them."], "barrier_eV": 1.12, "notes_on_the_results": {"doubts": ["r²SCAN's barrier changed by +0.32 eV from the smaller supercell to the larger, so it may not be converged in the cell's size."]}}, {"method": "HSE06", "program": "dft", "how": "r²SCAN's value, plus the change from r²SCAN to HSE06 in self-consistent single points, in 96 sites at 520 eV with one mean-value k-point.", "known_error": "With its own structures it did about as well as r²SCAN on those.", "doubts": ["Some of these results are doubtful; see the notes after them."], "barrier_eV": 1.12, "notes_on_the_results": {"doubts": ["r²SCAN's value in the smaller cell, where this and the later corrections are taken, differs from the larger cell's by 0.33 eV."]}}, {"method": "RPA+ on r²SCAN's orbitals", "program": "dft", "how": "r²SCAN's value, plus the change from r²SCAN to exact exchange with random-phase correlation and a local short-range correction, evaluated once on r²SCAN's orbitals. That is for the whole cell of 96 sites at 500 eV, without the cores' correlation, at the one k-point (½, ½, 0).", "known_error": "It wasn't checked on this sort of defect, and was no nearer than r²SCAN to other guests' measured barriers. Another k-point moved its change by up to 0.24 eV in a test with a small gap, and by 0.03 or less in four others.", "barrier_eV": 1.22, "each_run_with_its_scf": ["7.5 minutes on 32 vCPUs, with 18 GiB", "8.8 minutes on 32 vCPUs, with 18 GiB"]}, {"method": "RPA+ on HSE06's orbitals", "program": "dft", "how": "HSE06's value, plus the change from HSE06 to exact exchange with random-phase correlation and a local short-range correction, evaluated once on HSE06's orbitals. That is for the whole cell of 96 sites at 500 eV, without the cores' correlation, at the one k-point (½, ½, 0).", "known_error": "It wasn't checked on this sort of defect, and was no nearer than r²SCAN to other guests' measured barriers. Other k-points moved its change by up to 0.05 eV in five hops in Si and Ge.", "barrier_eV": 1.22, "each_run_with_its_scf": ["8.8 minutes on 32 vCPUs, with 24 GiB", "10.9 minutes on 32 vCPUs, with 24 GiB"]}, {"method": "CCSD(T) embedded in RPA+", "program": "dft", "how": "The value in RPA+ on HSE06's orbitals, plus the change when coupled cluster with singles, doubles and perturbative triples replaces it for 56 electrons on and around 1 Cl, 6 N and 8 Al, in the same cell and at the same k-point. It keeps about 8 to 11 virtual natural orbitals for each occupied one, with an MP2 correction for more. The rest of the crystal stays in RPA+.", "known_error": "It wasn't checked on this sort of defect, and was no nearer than r²SCAN to other guests' measured barriers. A larger region or more virtual orbitals moved it by up to 0.03 eV in five simple closed-shell hops.", "barrier_eV": 1.21, "each_run_with_its_scf_and_rpa": ["28.4 minutes on 32 vCPUs, with 39 GiB", "29.4 minutes on 32 vCPUs, with 39 GiB"]}], "warnings_in_those_runs": {"correlation_precision": "With these settings, the correlated method runs partly below double precision."}, "structures": {"about": "r²SCAN's places in the smaller cell, in Å, of the atoms near the change, at the minimum and then at the saddle, where like atoms are paired by nearness. The saddle needn't lie beside the minimum, so the arrows needn't show a single hop, and an atom's periodic image may be nearer to the guest than the place that is shown. A star marks CCSD(T)'s region.", "unit_cell_ang": [[3.107, 0.0, 0.0], [-1.553, 2.69, 0.0], [0.0, 0.0, 4.978]], "supercell_ang": [[0.0, 0.0, 9.957], [0.0, 10.762, 0.0], [-9.32, 5.381, 0.0]], "atoms": ["Cl* 0.00 0.00 0.00 → -0.34 -0.38 -0.03", "N* -1.59 -1.93 1.06 → -1.59 -1.96 1.61", "Al* -1.55 -1.84 -0.92 → -1.54 -1.81 -1.37", "Al* -3.13 -2.83 1.59 → -3.16 -2.84 1.68", "Al* 0.00 -2.81 1.58 → 0.02 -2.83 1.68", "N* -3.11 -2.82 -1.47 → -3.10 -2.80 -1.52", "N* -1.73 -0.17 -1.84 → -1.80 -0.09 -2.03", "N* 0.00 -2.80 -1.48 → 0.01 -2.83 -1.58", "Al* -1.54 -0.11 1.78 → -1.57 -0.10 1.85", "Al* 0.00 0.74 -1.93 → -0.06 0.74 -1.87", "Al* -1.58 -2.00 4.08 → -1.57 -2.01 3.90", "N* 0.00 0.88 2.14 → 0.03 0.88 1.99", "Al* 1.54 -0.11 1.78 → 1.55 -0.14 1.76", "N* 1.73 -0.17 -1.84 → 1.65 -0.14 -1.73", "Al* 1.55 -1.84 -0.92 → 1.54 -1.87 -0.92", "N -1.55 -2.02 -4.01 → -1.55 -2.02 -4.07", "N 1.59 -1.93 1.06 → 1.60 -1.94 1.05", "N -3.14 -2.84 3.48 → -3.23 -2.88 3.58", "N 0.00 -2.83 3.48 → 0.09 -2.88 3.57", "Al -3.11 -2.82 -3.36 → -3.12 -2.82 -3.46", "Al 0.00 -2.83 -3.38 → 0.02 -2.86 -3.49", "N -1.68 -0.19 3.75 → -1.64 -0.11 3.84", "Al -3.08 0.75 -0.95 → -3.10 0.76 -0.97", "Al -1.70 -0.18 -3.69 → -1.67 -0.13 -3.90", "N -3.06 0.75 1.00 → -3.06 0.75 1.00", "N -4.68 -1.93 1.00 → -4.68 -1.94 1.00", "N 0.00 2.60 -1.67 → -0.01 2.58 -1.61", "N -3.12 -4.62 1.00 → -3.13 -4.60 1.00", "Al -4.66 -1.92 -0.89 → -4.66 -1.92 -0.89", "N 0.00 -4.61 1.00 → 0.00 -4.60 1.00", "Al 0.00 -4.59 -0.89 → -0.01 -4.59 -0.90", "Al -3.10 -4.60 -0.88 → -3.10 -4.59 -0.89", "Al 0.00 2.65 1.83 → 0.00 2.66 1.78"]}, "run_times": ["r²SCAN single point, in the DFT code, 2 runs (97 atoms): 8 s each on 16 vCPUs (AMD EPYC).", "HSE06 single point, in the DFT code, 2 runs (97 atoms): 31 to 33 s each on 16 vCPUs (AMD EPYC).", "RPA+ single point on r²SCAN's orbitals, in the DFT code, 2 runs (97 atoms): 448 to 526 s each on 32 vCPUs (AMD EPYC).", "RPA+ single point on HSE06's orbitals, in the DFT code, 2 runs (97 atoms): 527 to 653 s each on 32 vCPUs (AMD EPYC).", "CCSD(T) within RPA+ single point on HSE06's orbitals, in the DFT code, 2 runs (97 atoms): 1,709 to 1,767 s each on 32 vCPUs (AMD EPYC)."]}